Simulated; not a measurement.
{"formula": "Sr3In11", "space_group": "Immm", "property": "electron–phonon coupling and superconductivity", "method": {"name": "Harmonic phonons and their coupling to the electrons by linear response in r²SCAN, without spin–orbit coupling, and then the isotropic Eliashberg equations, with an assumed μ* of 0.13, the conventional value (arXiv:cond-mat/9604124), which we take at the phonons' root mean square energy", "program": "dft", "known_error": "In our tests on 39 superconductors it gave 0.3 to 5.5 times the measured transition temperature, and typically 1.3 times, on 20 its λ was typically 1.5 times the value inferred from experiment, and a few metals that hardly superconduct, or don't, got transitions of up to 12 K."}, "notes": ["The mesh of phonons stands for a supercell 11 Å wide. The electrons' smearing of 0.4 eV, with which the phonons were calculated, can hide a weak charge-density wave. For the sums over the Fermi surface, the phonons and their coupling were interpolated onto a much denser mesh.", "Our own script gets the gap at 0 K, which is Δ and not 2Δ, from the isotropic transition by Mitrović's fit, the coherence length from that gap, and the penetration depth from λ and the plasma energy, as means over directions for a crystal without defects."], "values": {"electron_phonon_coupling_lambda": 0.58, "lambda_by_the_element_that_moves": {"Sr": 0.1, "In": 0.48}, "three_lowest_branches_share_of_lambda_percent": 21, "most_strongly_coupled_share_of_the_zone_that_gives_half_of_lambda_percent": 42, "superconducting_temperature_K": 0.99, "superconducting_temperature_at_other_mu_star_K": {"0.10": 1.5, "0.16": 0.6}, "superconducting_temperature_anisotropic_K": 1.0, "superconducting_temperature_by_mcmillans_formula_K": 1.2, "superconducting_temperature_by_allen_and_dynes_formula_K": 1.2, "superconducting_gap_meV": 0.15, "gap_spread_percent": 31, "london_penetration_depth_nm": 57, "coherence_length_nm": 660, "sommerfeld_coefficient_with_phonon_enhancement_mJ_per_K2_per_mol_of_formula_units": 19, "states_of_both_spins_at_fermi_level_per_eV_per_atom": 0.36, "plasma_energy_eV": 4.3, "root_mean_square_fermi_speed_1e6_m_per_s": 0.75, "coupling_weighted_logarithmic_mean_phonon_energy_meV": 7.0, "coupling_weighted_root_mean_square_phonon_energy_meV": 9.1, "lambda_times_mean_square_phonon_energy_meV2": 48, "phonon_energy_below_which_half_of_lambda_lies_meV": 6.9, "highest_phonon_energy_meV": 20}, "structure": {"cell": {"a": 4.894, "b": 11.352, "c": 14.349}, "sites": [["Sr", "2a", 0, 0, 0], ["Sr", "4i", 0, 0, 0.3138], ["In", "2d", 0.5, 0, 0.5], ["In", "4h", 0, 0.2, 0.5], ["In", "8l", 0, 0.2755, 0.1476], ["In", "8l", 0, 0.374, 0.341]], "relaxed_in": "r²SCAN", "starting_structure": "a calculated one from the Materials Project"}, "ground_state": {"method": "r²SCAN", "program": "dft", "energy_above_hull_meV_per_atom": 7, "magnetic_order": "none"}, "notes_on_the_results": {"notes": ["The anisotropic transition temperature is from equations that let the gap vary over the Fermi surface, and follow the density of states away from the Fermi level. At a quarter of that temperature, the middle 90% of the states at the Fermi level have gaps of 0.13 to 0.17 meV, a spread of 31% of their mean.", "With an eighth of the points on the mesh for the Fermi surface, λ comes out within 1%, and the transition within 0.1 K. The full mesh's density of states is within 3% of the converged one. The phonons' own mesh wasn't refined. The phonons were calculated directly at none of the wavevectors that would double the primitive cell, so an instability there could be missed."]}, "run_times": {"this_property": ["r²SCAN single point (14 atoms, 24 k-points): 11 s on 4 vCPUs (Intel Xeon).", "r²SCAN single point (14 atoms, 288 k-points): 10 s on 16 vCPUs (AMD EPYC).", "r²SCAN relaxation (14 atoms, 96 k-points, 2 steps): 9 s on 16 vCPUs (AMD EPYC).", "r²SCAN DFPT electron–phonon coupling with its ground state, Boltzmann resistivity and Eliashberg equations (14 atoms, 81 k-points, 3-point q-mesh, 1,536-point fine k- and q-mesh): 2.5 h on 60 vCPUs (Intel Xeon).", "Together these used 151 vCPU-hours."]}}